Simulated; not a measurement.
{"formula": "Li3Er3SnS8", "space_group": "R-3m", "property": "effective masses", "method": {"name": "r²SCAN without spin–orbit coupling or phonons, as the bare bands' conductivity masses, averaged over each edge's carriers at 300 K", "program": "Our DFT code and BoltzTraP2 26.3.1", "known_error": "We have no test with 4f electrons in the core, and in our tests against HSE06 with spin–orbit coupling, r²SCAN's mean masses were 8% off for the electrons of 12 semiconductors and 13% off for the holes of nine, which were mostly too light."}, "notes": ["A carrier's mass is the harmonic mean over directions.", "The distance to the next band is the least at one k-point, among the states within 0.1 eV of the edge.", "Real 4f levels, which are left out, can lie within the gap, and then take the place of a band edge.", "Coordinates of k are in the reciprocal axes of the conventional cell.", "The remaining notes are on the crystal's structure and ground state.", "Er is calculated as trivalent, with its 4f electrons held in the core, so their moment and levels are left out. Its PAW file is pslibrary's, regenerated with an added f projector that was set by agreement with VASP.", "The gap in r²SCAN is typically 20 to 30% too narrow, by our tests.", "The ground state's values with spin–orbit coupling are our DFT code's without it, plus the changes that VASP finds in r²SCAN, since our DFT code can't add it with our PAW files that hold 4f electrons in the core."], "values": {"electron_mass_mₑ": 0.33, "electron_masses_by_direction_mₑ": {"in the ab plane": 0.26, "along c": 0.73}, "electron_density_of_states_mass_mₑ": 0.35, "effective_density_of_conduction_states_at_300_K_per_cm3": 5.2e+18, "conduction_bottom_at": "Γ", "distance_to_the_next_conduction_band_eV": 1.65, "hole_mass_mₑ": 1.0, "hole_masses_by_direction_mₑ": {"in the ab plane": 2.0, "along c": 0.51}, "hole_density_of_states_mass_mₑ": 3.3, "effective_density_of_valence_states_at_300_K_per_cm3": 1.5e+20, "valence_top_at": "near k = (0.13, 0.13, 0)", "distance_to_the_next_valence_band_eV": 0.0}, "structure": {"cell": {"a": 7.685, "c": 18.489}, "sites": [["Li", "9d", 0.5, 0, 0.5], ["Er", "9e", 0.5, 0, 0], ["Sn", "3a", 0, 0, 0], ["S", "6c", 0, 0, 0.2516], ["S", "18h", 0.1584, 0.8416, 0.0807]], "relaxed_in": "r²SCAN", "starting_structure": "a calculated one from the Alexandria database"}, "ground_state": {"method": "r²SCAN", "program": "our DFT code", "energy_above_hull_meV_per_atom": 15, "magnetic_order_without_4f_moments": "none"}, "run_times": {"this_property": ["Our DFT code, r²SCAN single point with band energies (15 atoms, 3×3×3 k-mesh, bands at 32 k-points): 17 s on 4 vCPUs (Intel Xeon).", "Our DFT code, r²SCAN single point with band energies, 5 runs (15 atoms, 3×3×3 k-mesh): from 8 s (bands at 126 k-points) to 16 s (bands at 258 k-points) on 16 vCPUs (Intel Xeon), summing to 66 s.", "BoltzTraP2, band interpolation and Boltzmann transport (15 atoms, 6 bands, 564 irreducible k-points): 13 s on 4 vCPUs (AMD EPYC).", "Together these used 20 vCPU-minutes."]}}